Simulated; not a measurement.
{"formula": "KCuPuTeS2", "space_group": "P2_1/m", "property": "Bader charges", "method": {"name": "r²SCAN+rVV10, with Bader's analysis of the density", "program": "our DFT code", "known_error": "In our tests on over 100 crystals, our DFT code's and VASP's mean charges of an element differed by 0.01 e in the median, and by about 0.3 e at most, in perchlorates, where our DFT code's match a calculation with all the electrons."}, "notes": ["A Bader charge is not an oxidation state: in a salt it's usually smaller, and in an alloy it also counts how the atoms share the space.", "Our own script averages the atoms' charges, and gives any maximum of the density on a bond between two like atoms of a non-metal or metalloid to those atoms.", "Electrons between the atoms, as in an electride, count as an atom's unless the density has a maximum there.", "The values leave out spin–orbit coupling.", "The remaining notes are on the crystal's structure and ground state.", "A partly filled 5f shell has several states in r²SCAN, and a calculation can end in one that is up to 0.1 eV per atom above the lowest, with another gap and another ranking of the magnetic orders. In our tests, r²SCAN's volumes for metals with moments on plutonium ran from 6% too small to 10% too large.", "The ground state's moments on plutonium are the spins alone, without the orbital moments that spin–orbit coupling brings. The real moments on plutonium, and their order, may be quite different, and in many such metals they vanish.", "DFT can miss strong correlation in the 5f bands of plutonium, so the real states at the Fermi level may be quite different.", "r²SCAN+rVV10 can give a metal moments that are too large, or that the real one lacks, and can choose the wrong order."], "structure": {"cell": {"a": 8.503, "b": 4.027, "c": 9.612, "beta": 106.08}, "sites": [["K", "2e", 0.1841, 0.25, 0.2048], ["Cu", "2e", 0.0782, 0.25, 0.5889], ["Pu", "2e", 0.6696, 0.25, 0.154], ["Te", "2e", 0.7597, 0.25, 0.4827], ["S", "2e", 0.1181, 0.25, 0.8411], ["S", "2e", 0.5532, 0.25, 0.8596]], "relaxed_in": "r²SCAN+rVV10", "starting_structure": "a calculated one from the Open Quantum Materials Database"}, "values": {"mean_charges_e": {"K": 0.82, "Cu": 0.26, "Pu": 1.85, "Te": -0.61, "S": -1.16}, "mean_basin_volumes_Å3": {"K": 20.9, "Cu": 14.5, "Pu": 19.5, "Te": 41.9, "S": 30.7}}, "ground_state": {"method": "r²SCAN+rVV10", "program": "our DFT code", "energy_above_hull_meV_per_atom": 23, "magnetic_order": "antiferromagnetic"}, "run_times": {"this_property": ["Our DFT code, r²SCAN+rVV10 single point with Bader charges (48 atoms, 80 k-points, spin-polarised): 45 min on 16 vCPUs (Intel Xeon)."]}}